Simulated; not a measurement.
{"formula": "VCoIr", "space_group": "P6_3/mmc", "property": "plasma frequency and Fermi velocity", "method": {"name": "r²SCAN", "program": "The DFT code and BoltzTraP2 26.3.1", "known_error": "In our tests on 28 metals, its plasma frequencies missed the measured ones by 13% in the median and were mostly too high, most of all in the magnets Fe and FeSn, at 1.7 and 2.6 times the measured."}, "notes": ["BoltzTraP2 interpolated the bands from 560 irreducible k-points. The sums over the Fermi surface are at 300 K, without spin–orbit coupling. The plasma frequency is Drude's, unscreened. All electrons are taken to have one mean free path λ, which isn't calculated. Correlations that make electrons heavier are left out.", "These are the figures of the magnetic order that is given, and can change much with that order.", "The remaining notes are on the crystal's structure and ground state.", "r²SCAN puts the magnetic metals Cr, Fe and Co too low in energy beside many of their compounds, so one that has been made can seem unstable, most of all where that element is among its competing phases.", "r²SCAN can give a metal moments that are too large, or that the real one lacks, and can choose the wrong order."], "structure": {"cell": {"a": 4.064, "c": 5.248}, "sites": [["V", "2c", "1/3", "2/3", 0.25], ["Co", "2d", "1/3", "2/3", 0.75], ["Ir", "2a", 0, 0, 0]], "relaxed_in": "r²SCAN", "starting_structure": "a calculated one from the Alexandria database"}, "values": {"plasma_frequency_eV": 3.05, "rms_fermi_velocity_1e5_m_per_s": 3.36, "resistivity_times_mean_free_path_1e-16_ohm_m2": 21.4, "lowest_plasma_frequency_eV": 2.45, "highest_plasma_frequency_eV": 3.98, "resistivity_times_mean_free_path_along_best_axis_1e-16_ohm_m2": 12.9, "resistivity_times_mean_free_path_along_worst_axis_1e-16_ohm_m2": 32.0}, "ground_state": {"method": "r²SCAN", "program": "dft", "energy_above_hull_meV_per_atom": 47, "magnetic_order": "antiferromagnetic"}, "notes_on_the_results": {"notes": ["The plasma frequency is 2.45 eV in the ab plane and 3.98 along c, with a root mean square of 3.05. On their own k-mesh, these sums have 0.39 states per eV and atom at the Fermi level.", "The resistivity times λ is 32.0 × 10⁻¹⁶ Ω m² in the ab plane and 12.9 along c, with a harmonic mean of 21.4."]}, "run_times": {"this_property": ["r²SCAN single point with band energies (6 atoms, 1,440 k-points, bands at 95 k-points, spin-polarised): 37 s on 4 vCPUs (AMD EPYC).", "r²SCAN single point with band energies, 4 runs (6 atoms, 1,440 k-points, spin-polarised): from 21 s (bands at 320 k-points) to 24 s (bands at 560 k-points) on 16 vCPUs (AMD EPYC), summing to 88 s.", "BoltzTraP2, band interpolation and Boltzmann transport, 3 runs (6 atoms, 14 bands): from 11 s (95 irreducible k-points) to 16 s (560 irreducible k-points) on 4 vCPUs (Intel Xeon), summing to 38 s.", "Together these used 28 vCPU-minutes."]}}